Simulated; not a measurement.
{"formula": "Ra2CePdO6", "space_group": "Fm-3m", "property": "band gap", "method": {"name": "HSE06, without phonons or spin–orbit coupling, but for the values that name the coupling", "program": "dft", "known_error": "In our three tests on gaps that end in an empty f level, HSE06 without spin–orbit coupling lay 0 to 1.1 eV above the measured optical gap."}, "notes": ["If this gap lies between the filled and the empty d levels of Pd, excitations within that shell can absorb light far below it.", "The change that spin–orbit coupling makes to the gap is from HSE06 made self-consistent with it.", "The remaining notes are on the crystal's structure and ground state.", "Nearly all the compounds of Ra from which the hull is built are copies of like elements' compounds, so a missing competing phase is likelier than usual."], "values": {"band_gap_eV": 3.17, "gap_type": "direct", "valence_top_at": "X", "conduction_bottom_at": "X", "least_direct_gap_eV": 3.17, "band_gap_with_spin_orbit_eV": 3.09, "least_direct_gap_with_spin_orbit_eV": 3.09}, "structure": {"cell": {"a": 8.493}, "sites": [["Ra", "8c", 0.25, 0.25, 0.25], ["Ce", "4a", 0, 0, 0], ["Pd", "4b", 0.5, 0.5, 0.5], ["O", "24e", 0.2613, 0, 0]], "relaxed_in": "r²SCAN", "starting_structure": "a guess, made by putting other elements into another crystal's structure, with its cell estimated from like compounds, by learned potentials and a fit to DFT's volumes"}, "ground_state": {"method": "r²SCAN", "program": "dft", "energy_above_hull_meV_per_atom": 0, "band_gap_eV": 1.89, "band_gap_with_spin_orbit_eV": 1.82, "magnetic_order": "none"}, "run_times": {"this_property": ["HSE06 single point (10 atoms, 4×4×4 k-mesh): 22 s on 16 vCPUs (AMD EPYC).", "HSE06 single point with band energies (10 atoms, 3×3×3 k-mesh, bands at 1 k-point): 35 s on 16 vCPUs (AMD EPYC).", "HSE06+SOC single point with band energies (10 atoms, 3×3×3 k-mesh, bands at 1 k-point): 2.7 min on 32 vCPUs (Intel Xeon).", "Together these used 1.7 vCPU-hours."]}}